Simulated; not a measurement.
{"formula": "LaCuTeS", "space_group": "P2_1/c", "property": "point defect", "of": {"defect": "S vacancy"}, "method": {"name": "r²SCAN supercell at one k-point, searched from several starting structures in PBEsol, corrected for its size, and set against HSE06's band edges", "program": "VASP 6.6.1, with our DFT code for the band edges and the permittivity, and pydefect 0.10.1 for the correction", "known_error": "Seven anion vacancies' levels were 0.6 eV from measured ones on average; formation energies were 0.5 eV off for Schottky and Frenkel pairs, nearly all in halides, and a like calculation of neutral oxygen vacancies was 0.8 eV off."}, "notes": ["Charges from +2 to 0 were calculated, in a supercell of 48 atoms whose images lie 10.2 Å apart. There, at one mean-value k-point, away from Γ, VASP relaxed five defect structures with PBEsol, and then, with r²SCAN, the best at each charge that the defect held. A relaxation stops, often at its first step in the second functional, once it is predicted to gain under 4 meV more in the first or 8 meV in the second, and that gain is counted. One that runs out of steps may have up to 50 meV left. The size correction (after Kumagai and Oba) uses a static permittivity of 20 to 26 by axis.", "The remaining notes are on the crystal's structure and ground state.", "r²SCAN puts Cu's and Ag's filled d levels too high, so such a compound's gap is typically 0.6 to 1.1 eV too narrow, and can close.", "With spin–orbit coupling a gap in r²SCAN is usually too narrow, so it needn't be nearer the real one than the gap without."], "caution": "Some of these results are doubtful; see the notes after them.", "structure": {"cell": {"a": 6.514, "b": 7.792, "c": 7.512, "beta": 94.69}, "sites": [["La", "4e", 0.1428, 0.0292, 0.2765], ["Cu", "4e", 0.4289, 0.6541, 0.4564], ["Te", "4e", 0.3805, 0.1088, 0.7228], ["S", "4e", 0.0948, 0.7277, 0.4999]], "relaxed_in": "r²SCAN", "starting_structure": "a measured one from the Crystallography Open Database"}, "values": {"host_band_gap_eV": 1.07, "stable_charges": [2, 1, 0], "further_charges_may_be_stable": true, "transition_levels": [{"charges": "+2/+1", "above_valence_band_eV": 0.55, "below_conduction_band_eV": 0.51}, {"charges": "+1/0", "above_valence_band_eV": 0.69, "below_conduction_band_eV": 0.38}], "formation_energy_with_fermi_level_at_valence_band_top_eV": {"+2": 1.4, "+1": 1.96, "0": 2.64}, "formation_energy_with_fermi_level_in_mid_gap_eV": 2.47, "growth_for_these_energies": {"favours_the_defect": "most", "chemical_potentials_from_elements_at_0_K_eV": {"S": -1.42}, "in_equilibrium_with": ["elemental Cu", "solid La₂TeS₂ (structure by analogy)", "solid La₆Te₁₁ from our own calculations"]}, "opposite_growth": {"chemical_potentials_from_elements_at_0_K_eV": {"S": -0.92}, "in_equilibrium_with": ["solid CuTe from our own calculations", "solid La₂S₃ from the Materials Project"], "adds_to_formation_energy_eV": 0.5}, "unpaired_electrons": {"+2": 0, "+1": 1, "0": 0}, "capture_of_a_carrier": {"charge_before": 1, "captures": "hole", "zero_phonon_line_eV": 0.55, "relaxation_energy_eV": 0.28, "mean_phonon_energy_meV": 14, "huang_rhys_factor": 20.9, "classical_barrier_to_nonradiative_capture_eV": 0.06, "emission_peak_if_radiative_eV": null, "emission_width_at_300_K_eV": null}}, "ground_state": {"method": "r²SCAN", "program": "our DFT code", "energy_above_hull_meV_per_atom": 0, "magnetic_order": "none"}, "notes_on_the_results": {"notes": ["Aligned by the mean electrostatic potential, HSE06's valence-band top lies 0.37 eV below r²SCAN's, and its conduction-band bottom level with r²SCAN's, whose gap is 0.69 eV with the supercell's settings. These values leave out spin–orbit coupling, which narrows the ground state's gap by 0.14 eV. Unless it is said below, a deep level stays put while those edges move, so its depth changes by that edge's shift.", "At a charge of +2, its nearest Cu (at first 2.30 Å away) moves about 0.5 Å outwards. At a charge of +1, with one unpaired electron and 67% of the atoms' spin on four La and one Cu, its nearest Cu (at first 2.30 Å away) moves about 0.2 Å outwards. At a charge of 0, its nearest Cu (at first 2.30 Å away) moves about 0.9 Å inwards.", "At a charge of +1 the defect can capture a hole from the valence-band top, which frees 0.55 eV. The atoms then move, by 3.6 amu^½ Å in mass-weighted distance, and give 0.28 eV to phonons, so the emission peaks at 0.27 eV. Of that relaxation, 0.08 eV is the correction for the cell's size, mostly for the ions' polarisation beyond it. The motion and its forces are only those within the cell. By the forces that set off that motion, the phonons' mean energy is 14 meV, and so the Huang–Rhys factor is 21. That makes the band 0.15 eV wide at half its height in the cold, and 0.29 eV at 300 K. The two states' parabolas cross 0.06 eV up, which is the classical barrier to capture without light. Any error in HSE06's gap passes into these energies. Stiff modes rule the phonons' mean energy, so the Huang–Rhys factor is a lower bound. By these energies so much of what the capture frees goes to phonons that it would hardly give light, so its peak and width are only for information. In our tests in GaN, this method's emission peaks were 0.15 to 0.9 eV too low.", "Much of the conduction-band bottom lies on La, whose 4f levels r²SCAN misplaces, so the defect's levels are less sure than usual. No run was made at a negative charge, since the search stops where PBEsol shows no level of the defect's own for more electrons, so such a state isn't ruled out.", "The charge +1 is stable by only 0.07 eV, which is within this method's error, so it may not be stable at all."]}, "run_times": {"this_property": ["Our DFT code, r²SCAN single point (16 atoms, 24 k-points): 17 s on 4 vCPUs (AMD EPYC).", "Our DFT code, HSE06 single point, 2 runs (16 atoms, 48 k-points): 2.9 min each on 32 vCPUs (AMD EPYC).", "Our DFT code, r²SCAN single point with band energies (16 atoms, 54 k-points, bands at 4 k-points): 23 s on 4 vCPUs (AMD EPYC).", "Our DFT code, r²SCAN DFPT Γ-point phonons, permittivity and Born charges with their ground state (16 atoms, 112 k-points, further k-points of its own for the field's response): 10 min on 16 vCPUs (AMD EPYC).", "pydefect, finite-size charge corrections, 8 runs: 2 to 3 s each on 4 vCPUs (AMD EPYC), summing to 19 s.", "Its runs, timed or not, include those on the perfect crystal, and any on an element, but not those behind its hull of competing phases."]}}